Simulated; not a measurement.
{"formula": "Rb4Au7Sn2", "space_group": "R-3m", "property": "Bader charges", "method": {"name": "r²SCAN, with Bader's analysis of the density", "program": "our DFT code", "known_error": "In our tests on over 100 crystals, our DFT code's and VASP's mean charges of an element differed by 0.01 e in the median, and by about 0.3 e at most, in perchlorates, where our DFT code's match a calculation with all the electrons."}, "notes": ["Sites are numbered by element in the order of the structure's list, and are given only where an element's atoms differ by 0.05 e or more.", "A Bader charge is not an oxidation state: in a salt it's usually smaller, and in an alloy it also counts how the atoms share the space.", "Our own script averages the atoms' charges, and gives any maximum of the density on a bond between two like atoms of a non-metal or metalloid to those atoms.", "Electrons between the atoms, as in an electride, count as an atom's unless the density has a maximum there.", "The values leave out spin–orbit coupling."], "structure": {"cell": {"a": 6.851, "c": 29.184}, "sites": [["Rb", "6c", 0, 0, 0.1877], ["Rb", "6c", 0, 0, 0.3157], ["Au", "3a", 0, 0, 0], ["Au", "18h", 0.1355, 0.8645, 0.077], ["Sn", "6c", 0, 0, 0.4502]], "relaxed_in": "r²SCAN", "starting_structure": "a measured one from the Crystallography Open Database"}, "values": {"mean_charges_e": {"Rb": 0.79, "Au": -0.55, "Sn": 0.35}, "charges_of_unlike_sites_e": {"Au1": -0.32, "Au2": -0.59}, "mean_basin_volumes_Å3": {"Rb": 29.3, "Au": 31.6, "Sn": 28.6}}, "ground_state": {"method": "r²SCAN", "program": "our DFT code", "energy_above_hull_meV_per_atom": 0, "magnetic_order": "none"}, "run_times": {"this_property": ["Our DFT code, r²SCAN single point with Bader charges (13 atoms, 256 k-points): 45 s on 4 vCPUs (AMD EPYC)."]}}